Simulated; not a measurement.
{"formula": "Sc2Ga3Si2", "space_group": "C2/m", "property": "Bader charges", "method": {"name": "r²SCAN, with Bader's analysis of the density", "program": "our DFT code", "known_error": "In our tests on over 100 crystals, our DFT code's and VASP's mean charges of an element differed by 0.01 e in the median, and by about 0.3 e at most, in perchlorates, where our DFT code's match a calculation with all the electrons."}, "notes": ["Sites are numbered by element in the order of the structure's list, and are given only where an element's atoms differ by 0.05 e or more.", "A Bader charge is not an oxidation state: in a salt it's usually smaller, and in an alloy it also counts how the atoms share the space.", "Our own script averages the atoms' charges, and gives any maximum of the density on a bond between two like atoms of a non-metal or metalloid to those atoms.", "Electrons between the atoms, as in an electride, count as an atom's unless the density has a maximum there."], "values": {"mean_charges_e": {"Sc": 1.46, "Ga": -0.3, "Si": -1.02}, "charges_of_unlike_sites_e": {"Ga1": -0.38, "Ga2": -0.26}, "mean_basin_volumes_Å3": {"Sc": 11.5, "Ga": 18.1, "Si": 20.8}}, "structure": {"cell": {"a": 9.727, "b": 3.879, "c": 6.4, "beta": 100.03}, "sites": [["Sc", "4i", 0.3853, 0, 0.6882], ["Ga", "2a", 0, 0, 0], ["Ga", "4i", 0.3015, 0, 0.1432], ["Si", "4i", 0.0986, 0, 0.6281]], "relaxed_in": "r²SCAN", "starting_structure": "a calculated one from the Alexandria database"}, "ground_state": {"method": "r²SCAN", "program": "our DFT code", "energy_above_hull_meV_per_atom": 47, "magnetic_order": "none"}, "run_times": {"this_property": ["Our DFT code, r²SCAN single point with Bader charges (7 atoms, 784 k-points): 10 s on 16 vCPUs (AMD EPYC)."]}}